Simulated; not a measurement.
{"formula": "Y3Te2Se", "space_group": "I4/mmm", "property": "electric field gradients and quadrupole couplings", "method": {"name": "r²SCAN+rVV10", "program": "dft", "known_error": "In our tests on 74 crystals, 83 quadrupole couplings of various elements lay typically 10% from the measured ones, and within 25% four times in five, though small ones can be far off."}, "notes": ["The gradients are for atoms at rest. Vzz is the tensor's principal value of largest size. A site's number counts its element's sites in the structure's order.", "Spin–orbit coupling is left out, which can move the gradients at and beside Te. In our tests it moved some heavy elements' by next to nothing, and Bi's in Bi₂Se₃ by over half."], "caution": "Some of these results are doubtful; see the notes after them.", "structure": {"cell": {"a": 4.229, "c": 18.313}, "sites": [["Y", "2a", 0, 0, 0], ["Y", "4e", 0, 0, 0.3509], ["Te", "4e", 0, 0, 0.1728], ["Se", "2b", 0, 0, 0.5]], "relaxed_in": "r²SCAN+rVV10", "starting_structure": "a calculated one from the Alexandria database"}, "values": {"sites": {"Y1": {"Vzz_1e21_V_per_m2": -1.71, "asymmetry": 0.0}, "Y2": {"Vzz_1e21_V_per_m2": 1.24, "asymmetry": 0.0}, "Te": {"Vzz_1e21_V_per_m2": 6.9, "asymmetry": 0.0}, "Se": {"Vzz_1e21_V_per_m2": -8.09, "asymmetry": 0.0, "Vzz_axis": "along c (towards a neighbouring Y)"}}}, "ground_state": {"method": "r²SCAN+rVV10", "program": "dft", "energy_above_hull_meV_per_atom": 69, "magnetic_order": "none"}, "notes_on_the_results": {"notes": ["By Löwdin's projections, Se's p orbital along the axis of Vzz holds 1.56 electrons, and the two across it 1.54 each on average. These counts move charge from anions to cations, so they compare only between sites with like neighbours, and to about 0.03 electron. In our tests an imbalance of under 0.2 electron followed the gradient poorly.", "At Y1, Y2 and Te, a coarser mesh of k-points may change the gradient by up to a quarter, or by 0.04 × 10²¹ V/m² where it is small."]}, "run_times": {"this_property": ["r²SCAN+rVV10 single point with electric field gradients (6 atoms, 2,352 k-points): 20 s on 16 vCPUs (Intel Xeon).", "r²SCAN+rVV10 single point with electric field gradients (6 atoms, 1,125 k-points): 39 s on 4 vCPUs (Intel Xeon).", "r²SCAN+rVV10 single point (6 atoms, 576 k-points): 38 s on 4 vCPUs (Intel Xeon).", "Together these used 10 vCPU-minutes."]}}